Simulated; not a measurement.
{"title": "Diffusion of O through ordered TiAlN₂, as an interstitial", "series": ["Light impurities in ordered TiAlN₂, between the sites", "O in conducting nitrides, between the sites"], "method": "Plane-wave PAW DFT in VASP 6.6.1, in a neutral periodic cell of the ideal crystal, of fixed size, with no spin–orbit coupling. The supercells have no spin, though PBEsol tested the guest's main structures for a moment. The learned potentials PET-OMat-S 1.0 and PET-MAD-S 1.6 proposed structures and shaped the optimiser's steps, and give none of the values. r²SCAN relaxed them with quicker settings: a coarse 2×2×2 k-mesh, a smearing of 0.2 eV, a cutoff of 400 eV, and softer PAW datasets, some with fewer semicore shells. Those also gave the guest's force constants, by central differences with the host held still. Its final energies are single points at 500 eV, with the recommended or harder datasets, on a 5×5×5 mesh in the coarse mesh's density (Harris's energy), extrapolated from a smearing of 0.1 eV to none. For those each structure was given any symmetry that it had within 0.1 Å, and stretched to those datasets' lattice, which was relaxed at 800 eV. r²SCAN+rVV10, PBEsol and RPBE gave single points at those structures on the coarse mesh, stretched to each one's own lattice (for r²SCAN+rVV10 only to first order, by the pressure), and take r²SCAN's correction for the mesh and its force constants. Each relaxed its own gases and elements.", "search": "Between them the potentials found 47 forms and tried 240 paths. r²SCAN's runs on those that could matter numbered 63 for single points, 1 for relaxations and 2 for searches for saddles. Each new saddle that converged was followed down to its ends. Twenty random cases were searched again, harder and from another seed but with the same potentials. They gave no path that was over 0.02 eV (1%) lower. The guest may push out a host atom that stays near, but the crystal has no other defect. In a real film, grain boundaries are often much faster than the lattice.", "definitions": "A migration barrier is the highest saddle of the lowest path found on which the guest can travel without end in those directions, over its lowest form. Directions are on the conventional cell's three axes. The diffusivity is a lone interstitial's, from harmonic transition-state theory for each hop found, summed over the crystal's network of them. It counts only the guest's own vibrations, and leaves out the host's, tunnelling, recrossing, expansion, melting and changes of phase. The theory fails where a barrier is under a few kT, and an error of 0.1 eV is 0.75 decades at 400 °C. The activation energy and D₀ are those of the tangent to ln D against 1/kT. The permeability is the interstitials' steady flux times a film's thickness, with 1 bar of each named gas on one side and no guest on the other. It assumes a dilute solution, surfaces in equilibrium with the gases, and that no compound of the guest forms, so under a reactive gas it's only a coefficient, to be scaled down to the guest's real activity. A relaxation volume is the defect's swelling of the crystal at a fixed shape: the rise in the cell's pressure times its volume, over the bulk modulus for an even scaling of the perfect crystal. A free crystal's can differ much where the crystal is anisotropic or its atoms shift under pressure, and a small one even in sign. The strain energy is roughly what the even swelling would release, and hasn't been taken off.", "known_errors": "The main method was set against measurements of B, C, N or O in compounds: 1 of its activation energies was off by 8% (0.17 eV too high). That had too few cases for a verdict. Any other quantity here is unchecked. In tests, a still finer mesh moved barriers by up to 0.04 eV (3%) in eight cases, harder datasets at 600 eV by up to 0.01 eV (1%) in six, and a self-consistent density by as much in five. The fine mesh's own correction can be 0.2 eV (about 10%), so the path that the coarse one chose may not be quite the lowest. The cell's size wasn't tested. Relaxation volumes come from the coarse mesh, and were up to 12% off for five interstitials, and probably about 20% for copper's vacancy, though one doubtful test gave 50%. A hop that seemed to lie well under the highest had only one single point, which can miss its top.", "host": {"name": "ordered TiAlN₂", "structure": "rock salt with its two metals in the γ-LiFeO₂ order, as a model of the random alloy", "space_group": "I4_1/amd (141)", "r²SCAN lattice constants, Å": [4.155, 4.155, 8.318], "r²SCAN bulk modulus, under a uniform stretch with no relaxation, GPa": 278, "supercell": "128 sites, about 12 Å or more from their images", "formation energy, eV per atom": {"r²SCAN": -1.56, "r²SCAN+rVV10": -1.63, "PBEsol": -1.52, "RPBE": -1.14}, "r²SCAN mean Bader charges, e": {"Ti": 1.82, "Al": 2.46, "N": -2.14}}, "traps": "In r²SCAN, the N vacancy binds this guest by 6.41 eV. With vacancies in equilibrium, r²SCAN has at most about 10^-17 of the guests as interstitials at 400 °C. So a measured diffusivity would be that much lower, unless the guest moves faster with vacancies, which wasn't calculated. Such traps lower the effective diffusivity, but not the steady permeation by interstitials.", "values": {"migration barrier within the (0 0 1) plane, eV": {"static": {"r²SCAN": 2.34, "r²SCAN+rVV10": 2.37, "PBEsol": 2.47, "RPBE": 2.16}, "with zero-point energies": {"r²SCAN": 2.33, "r²SCAN+rVV10": 2.36, "PBEsol": 2.46, "RPBE": 2.15}}, "migration barrier in all three dimensions, eV": {"static": {"r²SCAN": 2.58, "r²SCAN+rVV10": 2.57, "PBEsol": 2.47, "RPBE": 2.38}, "with zero-point energies": {"r²SCAN": 2.58, "r²SCAN+rVV10": 2.57, "PBEsol": 2.46, "RPBE": 2.39}}, "agreement": "r²SCAN, r²SCAN+rVV10, PBEsol and RPBE put the lowest static barrier from 2.16 to 2.47 eV, a spread of 13% of r²SCAN's value.", "directions": "At its barrier, travel within the (0 0 1) plane is by separate channels or layers that run different ways, and one guest keeps to one of them. They meet 2.57 eV over the lowest form, in r²SCAN with the quicker settings.", "diffusivity in the fastest direction": {"direction, in r²SCAN at 400 °C": "within the (0 0 1) plane", "log₁₀ D, with D in m²/s": {"100 °C": {"r²SCAN": -38.8, "r²SCAN+rVV10": -39.1, "PBEsol": -39.6, "RPBE": -36.3}, "400 °C": {"r²SCAN": -24.6, "r²SCAN+rVV10": -24.8, "PBEsol": -24.8, "RPBE": -23.3}, "800 °C": {"r²SCAN": -18.1, "r²SCAN+rVV10": -18.2, "PBEsol": -18.0, "RPBE": -17.2}}, "activation energy at 400 °C, eV": {"r²SCAN": 2.35, "r²SCAN+rVV10": 2.38, "PBEsol": 2.45, "RPBE": 2.17}, "log₁₀ D₀ at 400 °C, with D₀ in m²/s": {"r²SCAN": -7.1, "r²SCAN+rVV10": -7.1, "PBEsol": -6.5, "RPBE": -7.1}}, "diffusivity in the slowest direction": {"direction, in r²SCAN at 400 °C": "along [0 0 1]", "log₁₀ D, with D in m²/s": {"100 °C": {"r²SCAN": -41.2, "r²SCAN+rVV10": -41.1, "PBEsol": -40.2, "RPBE": -38.6}, "400 °C": {"r²SCAN": -25.7, "r²SCAN+rVV10": -25.6, "PBEsol": -25.4, "RPBE": -24.2}, "800 °C": {"r²SCAN": -18.5, "r²SCAN+rVV10": -18.4, "PBEsol": -18.5, "RPBE": -17.6}}, "activation energy at 400 °C, eV": {"r²SCAN": 2.58, "r²SCAN+rVV10": 2.57, "PBEsol": 2.46, "RPBE": 2.39}, "log₁₀ D₀ at 400 °C, with D₀ in m²/s": {"r²SCAN": -6.3, "r²SCAN+rVV10": -6.3, "PBEsol": -6.9, "RPBE": -6.3}}, "log₁₀ of the permeability in the fastest direction, in atoms m⁻¹ s⁻¹": {"under O₂": {"100 °C": {"r²SCAN": -21.9, "r²SCAN+rVV10": -21.4, "PBEsol": -22.9, "RPBE": -23.1}, "400 °C": {"r²SCAN": -4.5, "r²SCAN+rVV10": -4.2, "PBEsol": -4.7, "RPBE": -5.1}, "800 °C": {"r²SCAN": 3.7, "r²SCAN+rVV10": 3.9, "PBEsol": 3.7, "RPBE": 3.3}}, "under H₂O and H₂": {"100 °C": {"r²SCAN": -50.2, "r²SCAN+rVV10": -49.7, "PBEsol": -53.3, "RPBE": -49.8}, "400 °C": {"r²SCAN": -19.0, "r²SCAN+rVV10": -18.7, "PBEsol": -20.4, "RPBE": -18.8}, "800 °C": {"r²SCAN": -4.4, "r²SCAN+rVV10": -4.2, "PBEsol": -5.0, "RPBE": -4.2}}}}, "the lowest form, in r²SCAN": {"form": "The guest is on a site of N, 0.32 Å from its centre. Site with no atom of its own within 0.7 Å: N (3.1 Å from the guest). An atom of N (2.3 Å from the guest) lies off the sites, or shares one. An atom of N (3.7 Å from the guest) lies off the sites, or shares one.", "guest's nearest atoms' distances, Å": {"Al": [1.87, 2.07], "Ti": [2.15, 2.15, 2.19], "N": [2.33]}, "guest's Bader charge, e": -1.56, "guest's Bader volume, Å³": 10.7, "quanta of the guest's vibrations, meV": [52, 55, 69], "relaxation volume, Å³": 10.4, "strain energy of the fixed cell, eV": 0.08, "atoms around the guest (x y z from it, Å)": "Al 0.00 1.87 0.04; Al 0.00 -0.11 -2.06; Ti -2.13 -0.30 0.03; Ti 2.13 -0.30 0.03; Ti 0.00 -0.28 2.17; N 0.00 -1.84 -1.43; Al 0.00 -2.58 0.23; N 0.00 1.81 -1.95; N 0.00 1.78 2.01; N 2.10 1.78 0.13; N -2.10 1.78 0.13; N 2.10 -0.27 -2.15; N -2.10 -0.27 -2.15; N -2.07 -0.31 2.21; N 2.07 -0.31 2.21; N 0.00 -2.39 2.06; N -2.09 -2.39 0.17; N 2.09 -2.39 0.17; Ti 2.12 1.78 -2.05; Ti -2.12 1.78 -2.05; Al -2.10 1.77 2.10; Al 2.10 1.77 2.10"}, "the highest saddle for travel within the (0 0 1) plane, in r²SCAN": {"on a hop in which": "the guest moves 1.5 Å and an atom of N moves 1.29 Å", "form": "The guest lies 1.25 Å from the nearest site, which is one of N. Site with no atom of its own within 0.7 Å: N (1.3 Å from the guest). An atom of N (2.1 Å from the guest) lies off the sites, or shares one.", "guest's nearest atoms' distances, Å": {"Al": [1.71], "Ti": [1.87, 1.91], "N": [2.07, 2.21]}, "guest's Bader charge, e": -1.31, "guest's Bader volume, Å³": 8.6, "quanta of the guest's vibrations across the path, meV": [72, 93], "relaxation volume, Å³": 14.7, "strain energy of the fixed cell, eV": 0.16, "atoms around the guest (x y z from it, Å)": "Al 1.41 -0.76 0.60; Ti -0.91 1.52 0.60; Ti -0.91 -0.59 -1.57; N -1.48 -0.96 1.08; N 1.31 -0.69 -1.64; N 1.28 1.75 0.50; Al 1.15 1.48 -1.48; N -0.93 1.54 -1.67; N 1.19 -0.58 2.51; Al -0.80 -0.58 2.73; Ti -0.97 -2.71 0.59; N 1.18 -2.67 0.45; N -0.90 1.48 2.73; N -0.90 -2.65 -1.61; Al -3.15 -0.51 0.56; Ti 1.19 1.54 2.59; Al 1.19 -2.67 -1.55; N -2.98 -0.58 -1.43; N -3.00 1.52 0.46; N 3.29 -0.58 0.65"}, "the highest saddle for travel in all three dimensions, in r²SCAN": {"on a hop in which": "the guest moves 0.98 Å and an atom of N moves 0.91 Å", "form": "The guest lies 0.78 Å from the nearest site, which is one of N. Site with no atom of its own within 0.7 Å: N (0.8 Å from the guest). An atom of N (1.4 Å from the guest) lies off the sites, or shares one.", "guest's nearest atoms' distances, Å": {"N": [1.4], "Al": [1.79]}, "guest's Bader charge, e": -1.08, "guest's Bader volume, Å³": 8.1, "quanta of the guest's vibrations across the path, meV": [88, 101], "relaxation volume, Å³": 11.2, "strain energy of the fixed cell, eV": 0.09, "atoms around the guest (x y z from it, Å)": "N 0.89 1.07 0.13; Al 0.53 -1.71 0.11; Ti -1.82 0.62 0.10; Al 0.51 0.63 -2.01; N -1.72 -1.53 0.21; Ti 0.51 0.63 2.18; N 0.50 -1.51 -1.89; N 0.49 -1.50 2.08; N -1.58 0.60 -2.07; Ti 2.75 0.60 0.11; N -1.58 0.61 2.27; Al 0.46 2.86 0.11; Ti -1.61 -1.48 -1.97; N 2.56 -1.47 0.21; Al -1.60 -1.48 2.17; N -1.60 2.68 0.21; N 0.49 2.71 -1.89; N 2.57 0.60 -2.07; N 0.49 2.73 2.12"}, "path": {"about": "These hops can be repeated without end, with any steps between forms that differ by under 0.35 Å, which are taken to have no barrier and aren't listed. Energies here are r²SCAN's with the quicker settings, which can be 0.1 eV or more off, over form A, which is the lowest. A form with no energy wasn't fully relaxed in DFT, and its shape may be a learned potential's.", "forms": {"A": {"energy, eV": 0.0, "form": "The guest is on a site of N, 0.32 Å from its centre. Site with no atom of its own within 0.7 Å: N (3.1 Å from the guest). An atom of N (2.3 Å from the guest) lies off the sites, or shares one. An atom of N (3.7 Å from the guest) lies off the sites, or shares one.", "guest's nearest atoms' distances, Å": {"Al": [1.87, 2.07], "Ti": [2.15, 2.15, 2.19], "N": [2.33]}}, "B": {"energy, eV": null, "form": "The guest is on a site of N, 0.67 Å from its centre. An atom of N (2.1 Å from the guest) lies off the sites, or shares one.", "guest's nearest atoms' distances, Å": {"Al": [1.77], "Ti": [1.96, 2.05, 2.21], "N": [2.11]}}, "C": {"energy, eV": null, "form": "The guest lies 1.53 Å from the nearest site, which is one of N.", "guest's nearest atoms' distances, Å": {"Al": [1.79, 1.79], "Ti": [1.98, 1.98], "N": [2.07, 2.08, 2.29, 2.29]}}}, "hops": [{"from": "A", "to": "B", "top, eV": null, "note": "No saddle was shown to join these forms. The path is a learned potential's or a straight one, which DFT checked only by single points."}, {"from": "B", "to": "C", "in which": "the guest moves 1.5 Å and an atom of N moves 1.29 Å", "top, eV": 2.35}, {"from": "C", "to": "B", "in which": "the guest moves 1.5 Å and an atom of N moves 1.29 Å", "top, eV": 2.35}, {"from": "B", "to": "A", "top, eV": null, "note": "No saddle was shown to join these forms. The path is a learned potential's or a straight one, which DFT checked only by single points."}]}, "run_times": ["a perfect crystal, relaxed in r²SCAN in VASP, 4 runs (1 to 8 atoms): 50 to 2,509 s each on 32 vCPUs (AMD EPYC).", "a perfect crystal, relaxed in PBEsol in VASP, 3 runs (1 to 8 atoms): 27 to 818 s each on 32 vCPUs (AMD EPYC).", "a perfect crystal, relaxed in RPBE in VASP, 3 runs (1 to 8 atoms): 27 to 925 s each on 32 vCPUs (AMD EPYC).", "a perfect crystal, relaxed in r²SCAN+rVV10 in VASP, 3 runs (1 to 8 atoms): 52 to 1,733 s each on 32 vCPUs (AMD EPYC).", "a reference gas, relaxed in r²SCAN in VASP, with its vibrations, 4 runs (2 to 3 atoms): 197 to 478 s each on 16 vCPUs (AMD EPYC).", "a reference gas, relaxed in PBEsol in VASP, with its vibrations, 4 runs (2 to 3 atoms): 131 to 297 s each on 16 vCPUs (AMD EPYC, Intel Xeon).", "a reference gas, relaxed in RPBE in VASP, with its vibrations, 4 runs (2 to 3 atoms): 90 to 297 s each on 16 vCPUs (AMD EPYC, Intel Xeon).", "a reference gas, relaxed in r²SCAN+rVV10 in VASP, with its vibrations, 4 runs (2 to 3 atoms): 550 to 1,448 s each on 16 vCPUs (AMD EPYC).", "single points in r²SCAN and r²SCAN+rVV10 in VASP, with Bader charges by critic2, and r²SCAN's levels on the fine mesh, 4 runs (128 to 129 atoms): 3,148 to 6,711 s each on 32 vCPUs (AMD EPYC, Intel Xeon).", "a PBEsol single point in VASP, on the coarse mesh, 4 runs (128 to 129 atoms): 754 to 1,342 s each on 16 vCPUs (AMD EPYC, Intel Xeon).", "a RPBE single point in VASP, on the coarse mesh, 4 runs (128 to 129 atoms): 1,000 to 1,480 s each on 16 vCPUs (AMD EPYC, Intel Xeon).", "a search for forms and paths with the learned potential PET-OMat-S 1.0, which only proposes structures (129 atoms): 1,567 s on 8 vCPUs (AMD EPYC).", "a search for forms and paths with the learned potential PET-MAD-S 1.6, which only proposes structures (129 atoms): 3,616 s on 8 vCPUs (AMD EPYC).", "the choice of the next runs, with any further paths from the learned potential PET-OMat-S 1.0, 6 runs: 3 to 6 s each on 4 vCPUs (AMD EPYC, Intel Xeon).", "a r²SCAN single point in VASP, to screen a proposed structure, 63 runs (129 atoms): 494 to 1,498 s each on 16 vCPUs (AMD EPYC, Intel Xeon).", "a r²SCAN relaxation in VASP, with the guest's force constants (129 atoms): 2,485 s on 32 vCPUs (AMD EPYC).", "a r²SCAN search for a saddle in VASP, with the guest's force constants and a descent to its ends, 2 runs (129 atoms): 5,120 to 6,643 s each on 32 vCPUs (AMD EPYC).", "PBEsol single points in VASP, with and without spin, 2 runs (129 atoms): 1,480 to 1,736 s each on 16 vCPUs (AMD EPYC)."]}